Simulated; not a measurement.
{"formula": "C12H8CoN4", "space_group": "C2/c", "property": "relaxed structure and formation energy", "method": {"name": "r²SCAN+rVV10", "program": "dft", "known_error": "On molecular and organic crystals with hydrogen in our tests, none with a Hubbard U, it put 14 formation energies 0.1 eV per atom below their measured enthalpies, and made volumes 5% too small, on average. Its competing phases and elements may have used one too. Put on one zero, their energies agreed within 0.13 meV per atom in nine of ten, but about one magnetic run in fifty ended in another state."}, "notes": ["DFT took every step of the relaxation. No distortion of lower symmetry was looked for, except any that an order of spins or orbitals brings, so the crystal may be unstable against one.", "The hull is built from a list of measured and predicted phases of these elements, in the same method. Most of those were relaxed by a learned potential and then loosely by DFT, which in a few left the potential's cell as it was.", "In our tests the cohesive energies of 22 transition metals missed by 0.4 eV per atom on average, and a compound carries its elements' errors in proportion.", "The formation energy leaves out zero-point energy, which matters with so much hydrogen.", "An organic compound can lie far above the hull and still keep, since its bonds change only over high barriers.", "The groups are judged by their atoms' distances, and leave out bonds to metals.", "A label such as C1 counts that element's sites, in the structure's order.", "The formation energy is relative to ferromagnetic fcc Co (lower in r²SCAN+rVV10 than its usual form), graphite, N₂ molecules and H₂ molecules.", "Our list of phases has no other structure of this formula, so none was compared.", "Without a U, the gap in r²SCAN+rVV10 of a compound with moments on an open d shell can be several times too narrow.", "r²SCAN+rVV10 can choose the wrong magnetic order, or give one to a crystal that really has none."], "caution": "Some of these results are doubtful; see the notes after them.", "values": {"formation_energy_eV_per_atom": 0.076, "energy_above_hull_meV_per_atom": 239, "cohesive_energy_eV_per_atom": 5.34, "band_gap_eV": 2.03, "gap_is_direct": false, "least_direct_gap_eV": 2.09, "density_g_per_cm3": 1.73, "volume_Å3_per_atom": 10.26, "magnetic_order": "antiferromagnetic", "kind_of_order_is_decided_in_this_method": true, "net_moment_μB_per_formula_unit": 0.0, "covalent_groups_of_non_metals_per_formula_unit": {"C12H8N4": 1}, "dimensions_of_bonding": 3, "is_polar": false, "nearest_neighbours_Å": {"C–H": 1.08, "C–N": 1.34, "C–C": 1.39, "Co–N": 1.97}, "neighbours": {"Co": "4 N (2 at 1.97 and 2 at 1.99 Å) [CoN₄ tetrahedron, angles 102 to 120°]", "C1 and C2": "1 H at 1.08 Å, 1 N at 1.34 to 1.35 Å and 1 C at 1.40 Å (N–C–C 110 to 111°)", "C3 and C4": "3 C at 1.40 to 1.46 Å", "C5 and C6": "1 H at 1.08 Å and 2 C at 1.39 to 1.40 Å (C–C–C 121°)", "N1 and N2": "1 C at 1.34 to 1.35 Å, 1 N at 1.37 Å (C–N–N 108°) and 1 Co at 1.97 to 1.99 Å", "H1, H2, H3 and H4": "1 C at 1.08 Å"}, "shortest_distances_of_other_pairs_Å": {"Co–Co": 3.62}, "lowest_mixture_of_other_formulas": [{"formula": "C", "share_of_atoms": 0.44}, {"formula": "NH3", "space_group": "P2_13", "share_of_atoms": 0.32, "formation_energy_eV_per_atom": -0.365, "structure_is_from": "the Materials Project"}, {"formula": "C3H6N6", "space_group": "P2_1/c", "share_of_atoms": 0.2, "formation_energy_eV_per_atom": -0.23}, {"formula": "Co", "share_of_atoms": 0.04}], "energy_above_that_mixture_meV_per_atom": 239}, "structure": {"cell": {"a": 24.737, "b": 5.818, "c": 7.145, "beta": 93.62}, "sites": [["Co", "4e", 0, 0.0514, 0.25], ["C", "8f", 0.0942, 0.3078, 0.3955], ["C", "8f", 0.107, 0.1382, 0.6689], ["C", "8f", 0.135, 0.2527, 0.5331], ["C", "8f", 0.1936, 0.2588, 0.5208], ["C", "8f", 0.2197, 0.4346, 0.4283], ["C", "8f", 0.225, 0.074, 0.5921], ["N", "8f", 0.0464, 0.2215, 0.4416], ["N", "8f", 0.0544, 0.1176, 0.6134], ["H", "8f", 0.0977, 0.3894, 0.2608], ["H", "8f", 0.1224, 0.0718, 0.8028], ["H", "8f", 0.1966, 0.4187, 0.8745], ["H", "8f", 0.2058, 0.0679, 0.1606]], "relaxed_in": "r²SCAN+rVV10", "before_relaxation": {"source": "a measured one, of the deuterated compound, from the Crystallography Open Database", "space_group": "C2/c", "cell": {"a": 24.687, "b": 6.667, "c": 7.091, "beta": 92.41}, "sites": [["Co", "4e", 0, 0.0344, 0.25], ["C", "8f", 0.092, 0.288, 0.368], ["C", "8f", 0.1, 0.114, 0.64], ["C", "8f", 0.1292, 0.213, 0.505], ["C", "8f", 0.1894, 0.254, 0.516], ["C", "8f", 0.2192, 0.382, 0.402], ["C", "8f", 0.2244, 0.121, 0.614], ["N", "8f", 0.0392, 0.222, 0.398], ["N", "8f", 0.0439, 0.12, 0.601], ["H", "8f", 0.1074, 0.391, 0.273], ["H", "8f", 0.1224, 0.034, 0.764], ["H", "8f", 0.1906, 0.4974, 0.832], ["H", "8f", 0.2103, 0.0124, 0.193]]}}, "measured": ["The calculation began from the structure of COD 4131073 (Taylor et al., Journal of the American Chemical Society, 2016, doi:10.1021/jacs.6b09155)."], "notes_on_the_results": {"notes": ["Its volume ends 12% smaller and its cell's b ends 13% shorter than in the measured structure from which it began, which is beyond the usual error.", "Started from a learned potential's guess instead, DFT ends with 48 of the 50 atoms over 0.15 Å from the places that are given, by up to 2.26 Å for H, in a cell that is strained by up to 87%. That is 312 meV higher for all 50 atoms together, though on another k-mesh.", "The band gap is indirect, from the zone-boundary point k = (0, 0, 0.5) to the zone-boundary point k = (1, 0, 0). The least direct gap lies at Γ. Here k is in the reciprocal axes of the conventional cell."]}, "run_times": {"relaxation_and_ground_state": ["The learned potential PET-OMat, first guess at the structure, which DFT may not use (50 atoms): 31 s on 4 vCPUs (Intel Xeon).", "r²SCAN+rVV10 single point, 47 runs: from 5 s (50 atoms, 15 k-points, light settings) to 66 s (100 atoms, 36 k-points, spin-polarised, light settings) on 16 vCPUs, summing to 18 min.", "r²SCAN+rVV10 relaxation, 7 runs (spin-polarised): from 9 s (50 atoms, 15 k-points, 2 steps) to 1.7 min (50 atoms, 8 k-points, 19 steps) on 16 vCPUs, summing to 5.5 min.", "r²SCAN+rVV10 single point with band energies, 2 runs (50 atoms, 80 k-points, spin-polarised): 69 s (bands at 25 k-points) and 77 s (bands at 55 k-points) on 16 vCPUs (AMD EPYC).", "Together these used 7.0 vCPU-hours."]}}